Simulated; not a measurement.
{"formula": "Pd5Pt3", "space_group": "R-3m", "property": "electric field gradients and quadrupole couplings", "method": {"name": "r²SCAN", "program": "our DFT code", "known_error": "In our tests on 74 crystals, none a known magnet or with a U, 83 quadrupole couplings lay typically 10% from the measured ones, but small ones can be far off, and in four salts with nearly degenerate d orbitals Fe's Mössbauer splittings were mostly 1.6 to 3 times too large."}, "notes": ["The gradients are for atoms at rest. Vzz is the tensor's principal value of largest size. A coupling is the size of eQVzz/h, for the isotope's tabulated quadrupole moment Q (Stone, IAEA, INDC(NDS)-0833, 2021). A site's number counts its element's sites in the structure's order. The gradients are calculated with harder PAW data than usual, which can change the gradients at elements other than Pt by about a tenth.", "Spin–orbit coupling is left out, which can move the gradients at and beside Pt. In our tests it moved some heavy elements' by next to nothing, and Bi's in Bi₂Se₃ by over half.", "The gradients are those of the magnetic state, whose order, uneven filling of the orbitals or slight distortion can give a site a gradient or an asymmetry that the structure's symmetry forbids. Where it makes a site's atoms differ, the largest is given. An NQR line leaves out the hyperfine field of that order, which would split it."], "caution": "Some of these results are doubtful; see the notes after them.", "values": {"sites": {"Pd1": {"Vzz_1e21_V_per_m2": null}, "Pd2": {"Vzz_1e21_V_per_m2": null}, "Pd3": {"Vzz_1e21_V_per_m2": 0.68, "asymmetry": 0.22, "isotope": "105Pd", "quadrupole_coupling_size_MHz": 10.9, "highest_NQR_line_MHz": 3.23}}}, "structure": {"cell": {"a": 5.535, "c": 13.616}, "sites": [["Pd", "3a", 0, 0, 0], ["Pd", "3b", 0, 0, 0.5], ["Pd", "9d", 0.5, 0, 0.5], ["Pt", "9e", 0.5, 0, 0]], "relaxed_in": "r²SCAN", "starting_structure": "a calculated one from the Alexandria database"}, "ground_state": {"method": "r²SCAN", "program": "our DFT code", "energy_above_hull_meV_per_atom": 0, "magnetic_order": "ferromagnetic", "kind_of_order_is_decided_in_this_method": false}, "notes_on_the_results": {"notes": ["In 10²¹ V/m², Vzz comes out as −0.43 (asymmetry 0.00) at Pd1 and +0.13 (asymmetry 0.00) at Pd2. That isn't given as a value, since it changes much with the k-points.", "At Pt, a coarser mesh of k-points changes the gradient by 15%.", "By Löwdin's projections, Pt's d orbitals hold 8.95 electrons, and dxy + dx²−y² − (dxz + dyz)/2 − dz² is +0.07, with z along the axis of Vzz. These counts move charge from anions to cations, so they compare only between sites with like neighbours, and to about 0.03 electron. A positive imbalance makes Vzz more positive, but uneven p orbitals, which aren't counted, often outweigh it.", "The gradient at Pd3 and Pt is what is left of large parts that cancel. In our repeats of gradients over 0.3 × 10²¹ V/m² that passed our other checks, our DFT code's and VASP's sizes differed by over a quarter at 3 of 36 sites of Pd and 12 of 55 of Pt.", "At Pd3, a coarser mesh of k-points may change the gradient by up to a quarter, or by 0.04 × 10²¹ V/m² where it is small.", "The remaining notes are on the crystal's structure and ground state.", "The magnetic order is undecided, since the lowest states are too close to rank with confidence. DFT often gives a metal weak moments that the real one lacks, so this one's may not be real.", "Spin–orbit coupling takes the ground state's largest spin moment from 0.38 to 0.23 μB."]}, "run_times": {"this_property": ["Our DFT code, r²SCAN single point with electric field gradients, 2 runs (8 atoms, spin-polarised, 800 eV cutoff): 48 s (12×12×12 k-mesh) and 2.0 min (15×15×15 k-mesh) on 16 vCPUs (AMD EPYC).", "Our DFT code, r²SCAN single point (8 atoms, 9×9×9 k-mesh, spin-polarised): 82 s on 4 vCPUs (AMD EPYC).", "Together these used 51 vCPU-minutes."]}}